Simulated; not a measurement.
{"formula": "CaCu2F8", "space_group": "I422", "property": "large polarons", "method": {"name": "r²SCAN, by Fröhlich's model and Feynman's solution of it, from the band masses, the Born charges and the vibrations at Γ", "program": "dft", "known_error": "In our tests on six simple semiconductors and halides, the electrons' coupling lay within 20% of the value that follows from measurements in five (listed by Devreese, arXiv:cond-mat/0004497) and was half of it in CuCl (whose measured phonon we took from memory), and holes, edges of d or f bands and compounds of Pb, Bi or Po weren't tested."}, "notes": ["Masses are in electron masses, at the polar phonons' energy from each band edge, and α is the Fröhlich coupling. The model leaves out short-range forces, which can trap a carrier whatever its α.", "Here k is in the reciprocal vectors of the cell that is given.", "The remaining notes are on the crystal's structure and ground state.", "In our tests on oxides and fluorides of Cu or Ag that is beyond divalent, the gap in r²SCAN was typically 45 to 65% narrower than HSE06's, which may itself be too wide."], "caution": "Some of these results are doubtful; see the notes after them.", "structure": {"cell": {"a": 5.328, "c": 10.213}, "sites": [["Ca", "2a", 0, 0, 0], ["Cu", "4d", 0, 0.5, 0.25], ["F", "16k", 0.1607, 0.327, 0.8698]], "relaxed_in": "r²SCAN", "starting_structure": "a calculated one from the Alexandria database"}, "values": {"electron_frohlich_coupling": 6.61, "electron_polaron_binding_meV": null, "electron_polaron_mass_m_e": null, "hole_frohlich_coupling": 8.07, "hole_polaron_binding_meV": null, "hole_polaron_mass_m_e": null, "mean_longitudinal_polar_phonon_meV": 44}, "ground_state": {"method": "r²SCAN", "program": "dft", "energy_above_hull_meV_per_atom": 75, "magnetic_order": "none"}, "notes_on_the_results": {"notes": ["ε∞ is 2.64 and ε₀ is 5.08, and 1/ε∞ − 1/ε₀, as a mean over directions, is 0.182. The longitudinal polar modes that screen most lie between 24 and 87 meV. One mean stands for them only roughly.", "Electrons, at the zone-boundary point k = (0.5, 0.5, 0): the conductivity mass is 3.4, and α uses ⟨√m⟩² = 3.9. Summed over the polar modes, α is 6.61, and with a mean phonon of 43 meV the length √(ħ/2mω) is 4.8 Å. The polaron is bound by 327 meV, and its mass is 83. With the band's anisotropy, the coupling is taken to add to the polaron's mass as α = 7.67 would in a round band. By direction and band, the masses run from about 1.7 to 9.2 or more, so one mass stands for them only roughly. The polaron's binding and mass count as no value, since so strongly coupled a carrier may well trap itself and hop, which a large polaron's model doesn't describe. Another valley at a point near k = (0.04, 0.04, 0.04), 0.12 eV further from the gap, is left out.", "Holes, at the zone-boundary point k = (0, 0, 1): the conductivity mass is 5.6, and α uses ⟨√m⟩² = 6.1, over 2 bands. Summed over the polar modes, α is 8.07, and with a mean phonon of 44 meV the length √(ħ/2mω) is 3.8 Å. The polaron is bound by 432 meV, and its mass is 420. With the band's anisotropy, the coupling is taken to add to the polaron's mass as α = 9.28 would in a round band. The bands' mixing, which is left out, would make the polaron heavier. By direction and band, the masses run from about 3.3 to 24 or more, so one mass stands for them only roughly. The polaron's binding and mass count as no value, since so strongly coupled a carrier may well trap itself and hop, which a large polaron's model doesn't describe. Another valley at the zone-boundary point k = (0.5, 0.5, 0), 0.14 eV further from the gap, is left out.", "The stiffness against its softest strain is too small, or too uncertain, to tell whether the structure is mechanically stable.", "The remaining notes are on the crystal's structure and ground state.", "The crystal's relaxation began in space group I222 with 11 atoms in the primitive cell, and ended within 0.03 Å of the higher symmetry of space group I422."]}, "run_times": {"this_property": ["r²SCAN DFPT Γ-point phonons, permittivity and Born charges with their ground state (11 atoms, 5×5×5 k-mesh, further k-points of its own for the field's response): 28 s on 16 vCPUs (AMD EPYC).", "r²SCAN single point with band energies, 8 runs (11 atoms, 72 k-points): from 8 s (bands at 1 k-point) to 33 s (bands at 49 k-points) on 4 vCPUs (Intel Xeon), summing to 2.0 min.", "Together these used 16 vCPU-minutes."]}}